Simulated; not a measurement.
{"formula": "VAlB4", "space_group": "Immm", "property": "magnetic ordering temperature, exchange couplings and magnons", "method": {"name": "r²SCAN linear response, with a classical Monte Carlo", "program": "The DFT code and UppASD 6.0.2"}, "notes": ["The spins are turned slightly, with all the electrons free to relax, and the energy is mapped on E = −Σ J e·e over pairs of unit vectors, so a positive J favours parallel spins.", "The Curie–Weiss temperature is much rougher than an ordering temperature, and can have the wrong sign where couplings compete.", "A coupling's neighbours are the number of such pairs that an atom of its first site has, on average.", "The remaining notes are on the crystal's structure and ground state.", "r²SCAN can give a metal moments that are too large, or that the real one lacks, and can choose the wrong order."], "caution": "Some of these results are doubtful; see the notes after them.", "structure": {"cell": {"a": 2.958, "b": 5.122, "c": 6.447}, "sites": [["V", "2a", 0, 0, 0], ["Al", "2c", 0.5, 0.5, 0], ["B", "8l", 0, 0.3348, 0.2485]], "relaxed_in": "r²SCAN", "starting_structure": "a calculated one from the Alexandria database"}, "values": {"neel_temperature_K": 167, "mean_field_temperature_K": 217, "curie_weiss_temperature_K": -122, "model_keeps_the_order": true, "magnon_bandwidth_meV": 216, "mean_spins_with_what_they_induce_μB": {"V": 0.92}, "chief_couplings": [{"pair": "V–V", "distance_Å": 2.96, "neighbours": 2, "spins": "opposed", "J_meV": -11.9}, {"pair": "V–V", "distance_Å": 5.12, "neighbours": 2, "spins": "opposed", "J_meV": -2.2}, {"pair": "V–V", "distance_Å": 5.91, "neighbours": 2, "spins": "parallel", "J_meV": -3.9}, {"pair": "V–V", "distance_Å": 5.91, "neighbours": 2, "spins": "parallel", "J_meV": 1.7}, {"pair": "V–V", "distance_Å": 5.91, "neighbours": 2, "spins": "parallel", "J_meV": -1.1}, {"pair": "V–V", "distance_Å": 6.45, "neighbours": 2, "spins": "parallel", "J_meV": 4.6}, {"pair": "V–V", "distance_Å": 8.23, "neighbours": 4, "spins": "opposed", "J_meV": -2.1}, {"pair": "V–V", "distance_Å": 8.46, "neighbours": 8, "spins": "half opposed", "J_meV": -1.3}, {"pair": "V–V", "distance_Å": 8.46, "neighbours": 8, "spins": "half opposed", "J_meV": 1.0}, {"pair": "V–V", "distance_Å": 8.75, "neighbours": 4, "spins": "parallel", "J_meV": 2.8}, {"pair": "V–V", "distance_Å": 8.75, "neighbours": 4, "spins": "parallel", "J_meV": 1.4}, {"pair": "V–V", "distance_Å": 8.75, "neighbours": 4, "spins": "parallel", "J_meV": -0.6}]}, "ground_state": {"method": "r²SCAN", "program": "dft", "energy_above_hull_meV_per_atom": 22, "magnetic_order": "antiferromagnetic"}, "notes_on_the_results": {"notes": ["In this calculation it is a metal.", "All of one atom's couplings add up to: V +60.8 meV. In such a sum each counts as positive where it favours this order. The model fades them out between 12 and 24 Å, and each sum is of the faded ones, though the chief couplings are given whole. Pairs that the crystal's symmetry relates have different couplings in this order, which no Heisenberg model on a rigid lattice would give. The couplings are therefore averaged for all but the magnons, and then add up to: V +56.0 meV. In the model, parallel spins lie 44 meV per spin above this order, with the structure held.", "In the model this order is stable against every small turn, so no spiral, canting or other order lies lower.", "Moments this small change their size as they turn, which the model leaves out, so the temperatures may be wrong by a factor of two or more. Couplings that oppose this order cancel 51% of those that favour it. The Monte Carlo's figure is sensitive to errors in that share.", "The magnons are from linear spin-wave theory without anisotropy, and long waves travel at 82 km/s in the fastest direction and 50 in the slowest. But the long waves depend too much on distant couplings for that to be given as a value. The higher magnons would be broadened by the electrons' spin flips. The model holds these small moments at a fixed size, so its magnons may be far off.", "The response is on a k-mesh of 1,089 points, with a smearing of 0.1 eV.", "A metal's distant couplings converge slowly. In our test on 142 metals of up to 16 atoms, by the force theorem, a k-mesh 1.5 times as fine, with the couplings faded out by 36 Å, changed the mean-field temperature by a median 1%. It changed those stiffnesses and magnon speeds that we would give as values by a median 3%, and one in ten by over 14%, and it reversed the order's stability against small turns in 9 of the metals."]}, "run_times": {"this_property": ["r²SCAN single point (12 atoms, 144 k-points, spin-polarised, light settings): 8 s on 4 vCPUs (AMD EPYC).", "r²SCAN single point with exchange couplings (12 atoms, 1,089 k-points, spin-polarised): 11 min on 8 vCPUs (Intel Xeon).", "UppASD, classical Heisenberg Monte Carlo temperature scan with the model's ground state and spin waves (2 spins and 1,166 couplings per cell, supercells of some thousands of spins): 4.8 min on 4 vCPUs (AMD EPYC).", "Together these used 1.8 vCPU-hours."]}}